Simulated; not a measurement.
{"material": "Pnma NiGe(101) on Fm-3m VH₂(111)", "family": "joints between two conductors", "design": {"substrate": "VH2", "film": "NiGe", "fit": 1}, "method": "One abrupt interface between two stoichiometric slabs in vacuum, at 0 K, with the film strained to the substrate. Indices are on the axes of each space group's standard setting. Each crystal was relaxed beforehand in r²SCAN+rVV10 in VASP. The learned potential PET-MAD ranked its faces and endings, and with D3 chose the arrangement, and but for magnetic metals and some other magnets set the film's thinning and inner displacements and each slab's far face, which DFT holds as they are. r²SCAN+rVV10 in our DFT code (PAW, 480 eV, dipole correction) relaxed up to 6 Å on each side of the interface, and the same atoms of each slab alone, for up to three pairs of endings. The values are those of the pair with the highest work of separation less the cost of its two cuts, which is the potential's less what the bare slabs gain in DFT.", "check_against_measurements": {"summary": "The works were compared with published values for 30 pairs. The 6 pairs of solid elements, whose values rest on estimated surface energies, were 0.27 J/m² off (root mean square), but the 24 of a metal on a carbide, nitride or boride, mostly measured as liquid drops and then raised by 28% (the median by which the solid metals' calculated surface energies exceed their liquids' measured surface tensions), were 1.3 J/m² too high on average, and their differences hardly beat predicting none (1.15 against 1.26 J/m²). The work functions of 41 faces, nearly all of elements, were 0.31 eV off, and 0.11 eV too low on average. Works between other compounds, and the distance, are unchecked. About a fifth of the library was added after this comparison: most of its magnets, ordered alloys and semimetals, every crystal of over 24 atoms, and those with Pr, Nd or a noble gas.", "properties": {"work of separation": {"bar": "missed, with an error in a change of 1.18 J/m², against a bar of 0.45 and 1.44 for predicting no change", "least_change_taken_as_resolved": "1.45 J/m²"}, "contact potential": {"bar": "missed, with an error in a change of 0.41 eV, against a bar of 0.30 and 0.82 for predicting no change", "least_change_taken_as_resolved": "0.45 eV"}}}, "warnings": ["VH₂ is taken to have no magnetic order, and so has no spin here, whether or not r²SCAN would give it a moment.", "Nothing tests how far the two crystals would react in time, or whether this interface could be grown. Other faces, endings or oxygen contents can give very different values."], "substrate": {"formula": "VH2", "space_group": "Fm-3m", "lattice_lengths_A": [4.182, 4.182, 4.182], "face": "(111)", "cells_in_the_ending": 1, "outer_planes_before_relaxing": "H, V at 0.6 Å, H at 1.2 Å, H at 2.4 Å", "on_the_relaxed_bare_face": "each element's outermost atom lies at a depth of 0.0 Å for H and 0.8 Å for V", "bare_work_function_eV": 4.54}, "film": {"formula": "NiGe", "space_group": "Pnma", "lattice_lengths_A": [5.315, 3.426, 5.777], "face": "(101)", "cells_in_the_ending": 1, "outer_planes_before_relaxing": "Ni₂Ge, Ge at 0.8 Å, Ge at 1.6 Å, Ni₂Ge at 2.4 Å", "on_the_relaxed_bare_face": "each element's outermost atom lies at a depth of 0.0 Å for Ge and 0.2 Å for Ni", "note": "The lattice lengths are the unstrained crystal's, and the bare levels the strained film's.", "bare_work_function_eV": 4.73}, "fit": "4 cells of NiGe(101) on 14 of VH₂(111), with [10-1] along [2-31], in 106.0 Å² and 264 atoms; the film is strained by −0.3% and −1.1% in the plane and +0.7% along its normal", "values": {"work_of_separation_J_per_m2": 2.28, "shortest_distance_across_A": 1.6, "contact_potential_eV": 0.19}, "standard_errors": {}, "definitions": {"work_of_separation_J_per_m2": "The energy to part the interface into two relaxed slabs, with the film still strained.", "shortest_distance_across_A": "The shortest distance between an atom of the substrate and one of the film.", "contact_potential_eV": "The film's work function less the substrate's, on the bare faces that join."}, "search": ["the learned potential PET-MAD, with D3's dispersion, relaxed 32 placings of 2 pairs of endings, and has a work of separation of 2.51 J/m² for this one", "VH₂ ends, before relaxing and in one cell of its face, in H, V at 0.6 Å, H at 1.2 Å, H at 2.4 Å", "NiGe ends, before relaxing and in one cell of its face, in Ni₂Ge, Ge at 0.8 Å, Ge at 1.6 Å, Ni₂Ge at 2.4 Å"], "other_endings": ["in the same DFT with NiGe ending in Ge, Ni₂Ge at 0.8 Å, Ni₂Ge at 2.3 Å, which ranks 0.23 J/m² behind: contact potential +0.45 eV and work of separation 1.90 J/m², with a bare work function of 4.99 eV for NiGe and Ni–H nearest across (its joined cell's furthest atom, of H, moved 1.11 Å)"], "bonding": "shortest distance across 1.60 Å (Ni–H, the film's atom first); contacts within 1.17 times their covalent radii and 0.7 Å of both atoms' shortest: Ni–H 3.8 per nm² at 1.60–1.70 Å, Ni–V 5.7 per nm² at 2.42–2.84 Å, Ge–V 12.3 per nm² at 2.56–3.19 Å", "structure": {"cell_A": [[-1.478, 7.682, 0.0], [-13.306, -2.561, 0.0], [0.0, 0.0, 33.6]], "symbols": "H V H H V H H V H H V H H V H H V H H V H H V H H V H H V H H V H H V H H V H H V H H V H H V H H V H H V H H V H H V H H V H H V H H V H H V H H V H H V H H V H H V H H V H H V H H V H H V H H V H H V H H V H H V H H V H H V H H V H H V H H V H H V H H V H H V H H V H H V H H V H H V H H V H H V H H V H H V H H V H H V H H V H H V H Ni Ni Ge Ge Ge Ge Ni Ni Ni Ni Ge Ge Ge Ge Ni Ni Ni Ni Ge Ge Ge Ge Ni Ni Ni Ni Ge Ge Ge Ge Ni Ni Ni Ni Ge Ge Ge Ge Ni Ni Ni Ni Ge Ge Ge Ge Ni Ni Ni Ni Ge Ge Ge Ge Ni Ni Ni Ni Ge Ge Ge Ge Ni Ni Ni Ni Ge Ge Ge Ge Ni Ni Ni Ni Ge Ge Ge Ge Ni Ni Ni Ni Ge Ge Ge Ge Ni Ni Ni Ni Ge Ge Ge Ge Ni Ni", "substrate_atoms": 168, "positions_from_the_learned_potential_A": [[-11.83, 1.7, 6.65], [-11.83, -0.01, 7.42], [-10.35, 0.84, 7.95], [-11.83, -0.0, 9.16], [-10.35, 0.85, 9.77], [-11.83, 1.7, 10.36], [-10.35, 0.84, 11.57], [-11.83, 1.68, 12.15], [-11.82, -0.01, 12.83], [-11.83, 1.62, 13.94], [-11.82, -0.03, 14.67], [-10.37, 0.95, 15.25], [-13.31, 4.26, 6.65], [-13.31, 2.55, 7.42], [-11.83, 3.41, 7.95], [-13.31, 2.56, 9.16], [-11.83, 3.41, 9.77], [-13.31, 4.27, 10.36], [-11.83, 3.4, 11.56], [-13.32, 4.27, 12.14], [-13.32, 2.55, 12.66], [-13.32, 4.24, 13.92], [-13.32, 2.5, 14.44], [-11.87, 3.34, 14.94], [-8.87, 1.7, 6.65], [-8.87, -0.01, 7.42], [-7.39, 0.84, 7.95], [-8.87, -0.0, 9.16], [-7.39, 0.85, 9.77], [-8.87, 1.7, 10.36], [-7.39, 0.84, 11.57], [-8.87, 1.69, 12.16], [-8.87, -0.0, 12.81], [-8.88, 1.68, 13.94], [-8.91, -0.01, 14.66], [-7.47, 0.95, 15.27], [-10.35, 4.26, 6.65], [-10.35, 2.55, 7.42], [-8.87, 3.41, 7.95], [-10.35, 2.56, 9.16], [-8.87, 3.41, 9.77], [-10.35, 4.27, 10.36], [-8.86, 3.4, 11.56], [-10.34, 4.27, 12.12], [-10.36, 2.55, 12.66], [-10.32, 4.26, 13.87], [-10.37, 2.58, 14.44], [-8.9, 3.37, 15.06], [-10.35, -0.86, 6.65], [-11.83, 5.11, 7.42], [-10.35, 5.97, 7.95], [-11.83, 5.12, 9.16], [-10.35, 5.97, 9.77], [-10.35, -0.86, 10.36], [-8.86, -1.69, 11.57], [-10.34, -0.84, 12.19], [-11.83, 5.12, 12.67], [-10.36, -0.86, 14.0], [-11.79, 5.07, 14.44], [-10.36, 5.95, 15.05], [-5.91, 1.7, 6.65], [-5.91, -0.01, 7.42], [-4.44, 0.84, 7.95], [-5.92, -0.0, 9.16], [-4.44, 0.85, 9.77], [-5.92, 1.7, 10.36], [-4.44, 0.85, 11.58], [-5.92, 1.69, 12.18], [-5.92, 0.0, 12.84], [-5.95, 1.68, 13.96], [-5.97, 0.04, 14.78], [-4.45, 0.9, 15.2], [-7.39, 4.26, 6.65], [-7.39, 2.55, 7.42], [-5.92, 3.41, 7.95], [-7.39, 2.56, 9.16], [-5.92, 3.41, 9.77], [-7.39, 4.27, 10.36], [-5.91, 3.41, 11.57], [-7.39, 4.28, 12.15], [-7.39, 2.56, 12.71], [-7.39, 4.27, 13.92], [-7.43, 2.59, 14.5], [-5.9, 3.38, 15.15], [-7.39, -0.86, 6.65], [-8.87, 5.11, 7.42], [-7.39, 5.97, 7.95], [-8.87, 5.12, 9.16], [-7.39, 5.97, 9.77], [-7.39, -0.86, 10.36], [-7.39, 5.99, 11.58], [-7.39, -0.84, 12.21], [-8.87, 5.13, 12.73], [-7.42, -0.82, 14.01], [-8.88, 5.09, 14.55], [-7.4, 5.98, 14.92], [-2.96, 1.7, 6.65], [-2.96, -0.01, 7.42], [-1.48, 0.84, 7.95], [-2.96, -0.0, 9.16], [-1.48, 0.85, 9.77], [-2.96, 1.7, 10.36], [-1.47, 0.85, 11.58], [-2.96, 1.69, 12.18], [-2.95, -0.0, 12.82], [-2.96, 1.7, 13.97], [-2.94, 0.03, 14.68], [-1.42, 0.88, 15.21], [-4.44, 4.26, 6.65], [-4.43, 2.55, 7.42], [-2.96, 3.41, 7.95], [-4.44, 2.56, 9.16], [-2.96, 3.41, 9.77], [-4.44, 4.27, 10.36], [-2.97, 3.4, 11.57], [-4.43, 4.28, 12.17], [-4.43, 2.56, 12.72], [-4.43, 4.25, 13.96], [-4.49, 2.54, 14.49], [-2.96, 3.34, 15.17], [-5.91, 6.82, 6.65], [-5.91, 5.11, 7.42], [-4.44, 5.97, 7.95], [-5.92, 5.12, 9.16], [-4.44, 5.97, 9.77], [-5.92, 6.83, 10.36], [-4.44, 5.99, 11.58], [-4.44, -0.83, 12.22], [-5.91, 5.13, 12.75], [-4.45, -0.78, 14.01], [-5.9, 5.14, 14.56], [-4.43, 5.99, 14.95], [-13.31, -0.86, 6.65], [-1.48, 7.67, 7.42], [-11.83, -1.72, 7.95], [-1.48, 7.68, 9.16], [-11.83, -1.71, 9.77], [-13.31, -0.86, 10.36], [-11.82, -1.7, 11.57], [-13.29, -0.86, 12.19], [-14.78, 5.11, 12.8], [-13.27, -0.87, 14.01], [-14.72, 5.12, 14.64], [-11.69, -1.79, 15.26], [-1.48, 4.26, 6.65], [-1.48, 2.55, 7.42], [-13.31, 0.84, 7.95], [-1.48, 2.56, 9.16], [-13.31, 0.85, 9.77], [-1.48, 4.27, 10.36], [-13.32, 0.83, 11.57], [-1.5, 4.26, 12.16], [-1.48, 2.54, 12.74], [-1.52, 4.22, 13.94], [-1.49, 2.55, 14.51], [-13.33, 0.86, 15.16], [-2.96, 6.82, 6.65], [-2.96, 5.11, 7.42], [-1.48, 5.97, 7.95], [-2.96, 5.12, 9.16], [-1.48, 5.97, 9.77], [-2.96, 6.83, 10.36], [-1.5, 5.97, 11.57], [-2.96, 6.84, 12.2], [-2.96, 5.13, 12.76], [-2.93, 6.86, 13.99], [-2.96, 5.11, 14.6], [-1.44, 5.93, 14.93], [-4.41, -0.63, 26.81], [-3.49, 3.52, 26.76], [-5.46, 4.8, 26.95], [-4.84, 1.62, 26.31], [-2.79, -0.07, 25.3], [-3.67, 4.49, 24.67], [-5.64, 5.76, 24.5], [-3.23, 2.2, 24.49], [-5.22, 3.56, 23.03], [-2.8, -0.01, 22.98], [-4.78, 1.3, 22.91], [-5.65, 5.84, 22.21], [-3.6, 4.12, 21.42], [-2.99, 0.99, 20.75], [-4.96, 2.29, 20.63], [-4.05, 6.4, 20.58], [-4.49, 0.09, 19.12], [-3.61, 4.19, 19.13], [-5.6, 5.49, 18.97], [-4.92, 2.37, 18.32], [-2.99, 0.65, 17.33], [-3.9, 5.17, 16.95], [-5.83, 6.44, 16.76], [-3.28, 2.96, 16.74], [-7.74, -1.27, 26.81], [-6.81, 2.88, 26.76], [-8.78, 4.16, 26.95], [-8.17, 0.98, 26.31], [-6.12, -0.71, 25.3], [-6.99, 3.85, 24.67], [-8.96, 5.12, 24.5], [-6.56, 1.56, 24.49], [-8.54, 2.92, 23.03], [-6.13, -0.65, 22.98], [-8.11, 0.66, 22.91], [-8.98, 5.2, 22.21], [-6.93, 3.48, 21.37], [-6.31, 0.35, 20.72], [-8.29, 1.65, 20.59], [-7.36, 5.77, 20.57], [-7.85, -0.51, 19.09], [-6.95, 3.56, 19.04], [-8.92, 4.89, 18.96], [-8.3, 1.74, 18.25], [-6.18, 0.05, 17.44], [-7.23, 4.48, 16.74], [-9.06, 5.95, 16.83], [-6.54, 2.23, 16.72], [-11.06, -1.91, 26.81], [-10.14, 2.24, 26.76], [-12.11, 3.52, 26.95], [-11.5, 0.34, 26.31], [-9.44, -1.35, 25.3], [-10.32, 3.21, 24.67], [-12.29, 4.48, 24.5], [-9.88, 0.92, 24.49], [-11.87, 2.28, 23.03], [-9.46, -1.29, 22.98], [-11.43, 0.02, 22.91], [-12.31, 4.56, 22.21], [-10.25, 2.84, 21.35], [-9.65, -0.29, 20.7], [-11.62, 1.0, 20.62], [-10.69, 5.13, 20.56], [-11.22, -1.14, 19.06], [-10.27, 2.97, 19.01], [-12.26, 4.27, 18.94], [-11.66, 1.11, 18.31], [-9.57, -0.57, 17.34], [-10.52, 4.03, 16.68], [-12.58, 5.34, 16.8], [-10.07, 1.65, 16.74], [-1.08, 0.01, 26.81], [-13.47, 1.6, 26.76], [-2.13, 5.44, 26.95], [-1.52, 2.26, 26.31], [-12.77, -1.99, 25.3], [-13.65, 2.57, 24.67], [-2.31, 6.4, 24.5], [-13.21, 0.28, 24.49], [-1.89, 4.2, 23.03], [-12.78, -1.93, 22.98], [-1.45, 1.94, 22.91], [-2.33, 6.48, 22.21], [-13.57, 2.2, 21.4], [-12.98, -0.94, 20.7], [-1.64, 2.93, 20.65], [-14.02, 4.48, 20.56], [-1.29, 0.72, 19.1], [-13.59, 2.3, 19.09], [-2.27, 6.14, 18.98], [-1.65, 3.01, 18.36], [-13.07, -1.23, 17.34], [-13.8, 3.31, 16.86], [-2.54, 7.06, 16.77], [-13.39, 1.03, 16.75]], "relaxed_positions_A": [[-11.83, 1.7, 6.65], [-11.83, -0.01, 7.42], [-10.35, 0.84, 7.95], [-11.83, -0.0, 9.16], [-10.35, 0.85, 9.77], [-11.83, 1.7, 10.36], [-10.34, 0.84, 11.58], [-11.83, 1.67, 12.17], [-11.82, -0.02, 12.87], [-11.8, 1.6, 13.97], [-11.79, -0.05, 14.73], [-10.36, 0.97, 15.29], [-13.31, 4.26, 6.65], [-13.31, 2.55, 7.42], [-11.83, 3.41, 7.95], [-13.31, 2.56, 9.16], [-11.83, 3.41, 9.77], [-13.31, 4.27, 10.36], [-11.83, 3.39, 11.56], [-13.31, 4.27, 12.15], [-13.32, 2.55, 12.67], [-13.3, 4.22, 13.93], [-13.31, 2.46, 14.43], [-11.86, 3.31, 15.0], [-8.87, 1.7, 6.65], [-8.87, -0.01, 7.42], [-7.39, 0.84, 7.95], [-8.87, -0.0, 9.16], [-7.39, 0.85, 9.77], [-8.87, 1.7, 10.36], [-7.38, 0.86, 11.58], [-8.87, 1.69, 12.16], [-8.87, 0.0, 12.84], [-8.85, 1.68, 13.97], [-8.9, 0.01, 14.7], [-7.47, 1.03, 15.41], [-10.35, 4.26, 6.65], [-10.35, 2.55, 7.42], [-8.87, 3.41, 7.95], [-10.35, 2.56, 9.16], [-8.87, 3.41, 9.77], [-10.35, 4.27, 10.36], [-8.85, 3.4, 11.56], [-10.34, 4.27, 12.11], [-10.36, 2.55, 12.67], [-10.32, 4.26, 13.86], [-10.35, 2.59, 14.44], [-8.9, 3.4, 15.07], [-10.35, -0.86, 6.65], [-11.83, 5.11, 7.42], [-10.35, 5.97, 7.95], [-11.83, 5.12, 9.16], [-10.35, 5.97, 9.77], [-10.35, -0.86, 10.36], [-8.86, -1.68, 11.57], [-10.34, -0.85, 12.2], [-11.82, 5.12, 12.69], [-10.34, -0.86, 14.03], [-11.79, 5.04, 14.45], [-10.35, 5.94, 15.09], [-5.91, 1.7, 6.65], [-5.91, -0.01, 7.42], [-4.44, 0.84, 7.95], [-5.92, -0.0, 9.16], [-4.44, 0.85, 9.77], [-5.92, 1.7, 10.36], [-4.44, 0.86, 11.59], [-5.92, 1.71, 12.19], [-5.93, 0.02, 12.89], [-5.96, 1.68, 13.99], [-5.99, 0.06, 14.84], [-4.47, 0.92, 15.3], [-7.39, 4.26, 6.65], [-7.39, 2.55, 7.42], [-5.92, 3.41, 7.95], [-7.39, 2.56, 9.16], [-5.92, 3.41, 9.77], [-7.39, 4.27, 10.36], [-5.9, 3.41, 11.56], [-7.38, 4.28, 12.13], [-7.4, 2.57, 12.72], [-7.37, 4.31, 13.9], [-7.41, 2.65, 14.51], [-5.89, 3.43, 15.14], [-7.39, -0.86, 6.65], [-8.87, 5.11, 7.42], [-7.39, 5.97, 7.95], [-8.87, 5.12, 9.16], [-7.39, 5.97, 9.77], [-7.39, -0.86, 10.36], [-7.39, 6.01, 11.58], [-7.39, -0.83, 12.21], [-8.86, 5.14, 12.71], [-7.41, -0.79, 14.04], [-8.87, 5.11, 14.5], [-7.4, 6.0, 14.98], [-2.96, 1.7, 6.65], [-2.96, -0.01, 7.42], [-1.48, 0.84, 7.95], [-2.96, -0.0, 9.16], [-1.48, 0.85, 9.77], [-2.96, 1.7, 10.36], [-1.48, 0.86, 11.58], [-2.96, 1.7, 12.19], [-2.96, 0.01, 12.86], [-2.95, 1.71, 14.01], [-2.93, 0.05, 14.73], [-1.39, 0.84, 15.31], [-4.44, 4.26, 6.65], [-4.43, 2.55, 7.42], [-2.96, 3.41, 7.95], [-4.44, 2.56, 9.16], [-2.96, 3.41, 9.77], [-4.44, 4.27, 10.36], [-2.96, 3.4, 11.57], [-4.42, 4.28, 12.17], [-4.43, 2.56, 12.76], [-4.41, 4.26, 13.98], [-4.49, 2.55, 14.54], [-2.93, 3.37, 15.21], [-5.91, 6.82, 6.65], [-5.91, 5.11, 7.42], [-4.44, 5.97, 7.95], [-5.92, 5.12, 9.16], [-4.44, 5.97, 9.77], [-5.92, 6.83, 10.36], [-4.44, 6.0, 11.58], [-4.44, -0.82, 12.23], [-5.91, 5.14, 12.73], [-4.46, -0.74, 14.05], [-5.89, 5.17, 14.51], [-4.43, 6.0, 15.02], [-13.31, -0.86, 6.65], [-1.48, 7.67, 7.42], [-11.83, -1.72, 7.95], [-1.48, 7.68, 9.16], [-11.83, -1.71, 9.77], [-13.31, -0.86, 10.36], [-11.83, -1.69, 11.58], [-13.3, -0.87, 12.21], [-14.78, 5.11, 12.81], [-13.25, -0.86, 14.05], [-14.7, 5.12, 14.63], [-11.67, -1.81, 15.32], [-1.48, 4.26, 6.65], [-1.48, 2.55, 7.42], [-13.31, 0.84, 7.95], [-1.48, 2.56, 9.16], [-13.31, 0.85, 9.77], [-1.48, 4.27, 10.36], [-13.32, 0.83, 11.58], [-1.5, 4.25, 12.18], [-1.48, 2.54, 12.8], [-1.52, 4.22, 13.98], [-1.45, 2.55, 14.58], [-13.28, 0.85, 15.22], [-2.96, 6.82, 6.65], [-2.96, 5.11, 7.42], [-1.48, 5.97, 7.95], [-2.96, 5.12, 9.16], [-1.48, 5.97, 9.77], [-2.96, 6.83, 10.36], [-1.5, 5.97, 11.58], [-2.97, 6.85, 12.21], [-2.97, 5.14, 12.79], [-2.93, 6.86, 14.02], [-2.95, 5.12, 14.62], [-1.42, 5.92, 14.97], [-4.43, -0.61, 26.85], [-3.51, 3.54, 26.8], [-5.48, 4.82, 26.99], [-4.87, 1.64, 26.35], [-2.81, -0.05, 25.35], [-3.69, 4.51, 24.72], [-5.66, 5.78, 24.55], [-3.25, 2.22, 24.53], [-5.24, 3.58, 23.08], [-2.83, 0.01, 23.02], [-4.8, 1.32, 22.95], [-5.68, 5.86, 22.25], [-3.62, 4.15, 21.47], [-3.02, 1.01, 20.8], [-4.99, 2.32, 20.66], [-4.07, 6.42, 20.61], [-4.5, 0.07, 19.18], [-3.63, 4.17, 19.17], [-5.63, 5.48, 19.0], [-4.95, 2.35, 18.33], [-3.0, 0.62, 17.37], [-3.93, 5.14, 16.98], [-5.88, 6.42, 16.78], [-3.32, 2.93, 16.75], [-7.76, -1.25, 26.85], [-6.84, 2.9, 26.8], [-8.81, 4.18, 26.99], [-8.19, 1.0, 26.35], [-6.14, -0.69, 25.35], [-7.02, 3.87, 24.72], [-8.99, 5.14, 24.55], [-6.58, 1.58, 24.53], [-8.57, 2.94, 23.08], [-6.15, -0.63, 23.02], [-8.13, 0.68, 22.95], [-9.0, 5.22, 22.25], [-6.96, 3.5, 21.43], [-6.33, 0.37, 20.76], [-8.32, 1.67, 20.64], [-7.39, 5.78, 20.61], [-7.89, -0.56, 19.16], [-6.98, 3.55, 19.09], [-8.93, 4.87, 18.95], [-8.31, 1.71, 18.31], [-6.21, 0.02, 17.53], [-7.26, 4.44, 16.72], [-9.08, 5.96, 16.81], [-6.61, 2.19, 16.75], [-11.09, -1.89, 26.85], [-10.16, 2.26, 26.8], [-12.13, 3.54, 26.99], [-11.52, 0.36, 26.35], [-9.47, -1.33, 25.35], [-10.34, 3.23, 24.72], [-12.31, 4.5, 24.55], [-9.91, 0.94, 24.53], [-11.89, 2.3, 23.08], [-9.48, -1.27, 23.02], [-11.46, 0.04, 22.95], [-12.33, 4.58, 22.25], [-10.28, 2.86, 21.4], [-9.67, -0.28, 20.76], [-11.65, 1.02, 20.65], [-10.71, 5.14, 20.59], [-11.22, -1.17, 19.14], [-10.28, 2.96, 19.06], [-12.27, 4.25, 18.96], [-11.64, 1.08, 18.34], [-9.59, -0.58, 17.38], [-10.53, 4.01, 16.68], [-12.59, 5.34, 16.83], [-10.05, 1.65, 16.76], [-1.11, 0.03, 26.85], [-13.49, 1.62, 26.8], [-2.15, 5.46, 26.99], [-1.54, 2.28, 26.35], [-12.79, -1.97, 25.35], [-13.67, 2.59, 24.72], [-2.33, 6.42, 24.55], [-13.23, 0.3, 24.53], [-1.91, 4.22, 23.08], [-12.81, -1.91, 23.02], [-1.48, 1.96, 22.95], [-2.35, 6.5, 22.25], [-13.6, 2.22, 21.44], [-13.01, -0.93, 20.74], [-1.66, 2.95, 20.67], [-14.05, 4.5, 20.59], [-1.31, 0.7, 19.15], [-13.59, 2.28, 19.14], [-2.28, 6.13, 18.99], [-1.66, 3.0, 18.36], [-13.06, -1.23, 17.41], [-13.81, 3.31, 16.86], [-2.55, 7.05, 16.79], [-13.37, 1.03, 16.8]], "largest_force_eV_per_A": 0.04}, "run_times": ["structure search with the learned potential PET-MAD and D3 (264 atoms): 633 s on 16 vCPUs (AMD EPYC).", "r²SCAN+rVV10 relaxation of a slab in our DFT code, 5 runs (96 to 264 atoms): 113 to 835 s each on 16 vCPUs (AMD EPYC, Intel Xeon).", "r²SCAN+rVV10 single point of a slab in our DFT code, 2 runs (264 atoms): 353 to 432 s each on 60 vCPUs (AMD EPYC, Intel Xeon).", "r²SCAN+rVV10 single point of a slab in our DFT code, 3 runs (96 to 168 atoms): 103 to 326 s each on 16 vCPUs (AMD EPYC, Intel Xeon)."]}